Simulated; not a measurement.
{"formula": "Na4Ac3PuS8", "space_group": "R-3m", "property": "Bader charges", "method": {"name": "r²SCAN+rVV10, with Bader's analysis of the density", "program": "our DFT code", "known_error": "In our tests on over 100 crystals, our DFT code's and VASP's mean charges of an element differed by 0.01 e in the median, and by about 0.3 e at most, in perchlorates, where our DFT code's match a calculation with all the electrons."}, "notes": ["A Bader charge is not an oxidation state: in a salt it's usually smaller, and in an alloy it also counts how the atoms share the space.", "Our own script averages the atoms' charges, and gives any maximum of the density on a bond between two like atoms of a non-metal or metalloid to those atoms.", "The values leave out spin–orbit coupling.", "The remaining notes are on the crystal's structure and ground state.", "A partly filled 5f shell has several states in r²SCAN, and a calculation can end in one that is up to 0.1 eV per atom above the lowest, with another gap and another ranking of the magnetic orders.", "r²SCAN puts the filled 5f levels of plutonium too high and the empty ones too low, so the real gap may be much wider than r²SCAN's.", "With spin–orbit coupling a gap in r²SCAN+rVV10 is usually too narrow, so it needn't be nearer the real one than the gap without.", "r²SCAN+rVV10 can choose the wrong magnetic order, or give one to a crystal that really has none."], "caution": "The crystal's structure or ground state is in some doubt; see the notes after the results.", "structure": {"cell": {"a": 8.562, "c": 19.725}, "sites": [["Na", "3a", 0, 0, 0], ["Na", "9e", 0.5, 0, 0], ["Ac", "9d", 0.5, 0, 0.5], ["Pu", "3b", 0, 0, 0.5], ["S", "6c", 0, 0, 0.2494], ["S", "18h", 0.1602, 0.8398, 0.5802]], "relaxed_in": "r²SCAN+rVV10", "starting_structure": "a calculated one from the Alexandria database"}, "values": {"mean_charges_e": {"Na": 0.87, "Ac": 2.04, "Pu": 1.84, "S": -1.43}, "mean_basin_volumes_Å3": {"Na": 9.8, "Ac": 24.4, "Pu": 21.2, "S": 35.5}}, "ground_state": {"method": "r²SCAN+rVV10", "program": "our DFT code", "energy_above_hull_meV_per_atom": 16, "magnetic_order": "ferromagnetic", "kind_of_order_is_decided_in_this_method": false}, "notes_on_the_results": {"notes": ["The remaining notes are on the crystal's structure and ground state.", "The ground state's moments on plutonium are the spins alone, without the orbital moments that spin–orbit coupling brings. The real moments on plutonium, and their order, may be quite different, or they may vanish.", "The magnetic order is undecided, since the lowest states are too close to rank with confidence. The spins lie 8.2 Å or more apart and hardly couple, so they would be paramagnetic at all but the lowest temperatures."]}, "run_times": {"this_property": ["Our DFT code, r²SCAN+rVV10 single point with Bader charges (16 atoms, 105 k-points, spin-polarised): 79 s on 16 vCPUs (Intel Xeon)."]}}